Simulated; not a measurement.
{"formula": "GaSiPS", "space_group": "P3m1", "property": "phonon spectrum", "method": {"name": "harmonic phonons by finite displacements in r²SCAN+rVV10", "program": "The DFT code for the forces and phonopy 4.13 for the interpolation, with our own scripts for the force constants and sums", "known_error": "In our tests of r²SCAN on insulators without moments, the highest optical frequency at Γ, without any longitudinal shift, was typically 1.3% from the measured one (91 crystals) and the entropy at 298 K 1.2% (62), with nine in ten within about 6 and 4%, but one soft polar mode was 30% too low."}, "notes": ["The force constants are from frozen waves at 8 distinct wavevectors, on a superlattice that is at least 14 Å across.", "The LO–TO splitting is from Born charges and ε∞ found by perturbation theory with r²SCAN.", "The optical frequencies at Γ are without the shift of the longitudinal modes.", "The sums over the modes are given whether or not the crystal survives to each temperature, and leave out anharmonicity and thermal expansion.", "An instability between the calculated wavevectors could be missed, as could a weak one to a uniform strain.", "The Debye temperature is that of a Debye spectrum with the same mean frequency, and can lie far from the usual one, which rests on the sound waves.", "The dispersion's lines are in the reciprocal axes of the conventional cell, and run from Γ up to the wave that doubles the primitive cell. A point with * is interpolated, which is least sure for the lowest branches, and can make a real mode imaginary. At ζ = 0 the longitudinal modes have their shift for that direction.", "The remaining notes are on the crystal's structure and ground state.", "The gap in r²SCAN+rVV10 is typically 20 to 30% too narrow, by our tests."], "values": {"has_imaginary_modes": false, "highest_frequency_cm-1": 497, "optical_frequencies_at_gamma_cm-1": [93, 93, 213, 299, 299, 343, 476, 476, 494], "highest_longitudinal_frequency_at_gamma_cm-1": 495, "frequencies_at_zone_boundary_cm-1": {"A": [22, 22, 42, 92, 92, 207, 299, 299, 353, 476, 476, 494], "L": [85, 98, 126, 161, 216, 291, 308, 314, 365, 439, 440, 494], "M": [93, 100, 122, 161, 213, 286, 308, 318, 364, 438, 440, 494]}, "dispersion_cm-1": {"(ζ, 0, 0)": {"ζ = 0": [0, 0, 0, 93, 93, 213, 299, 325, 343, 476, 491, 494], "ζ = 1/8*": [32, 49, 82, 110, 142, 210, 301, 321, 344, 468, 476, 495], "ζ = 1/4": [70, 83, 122, 142, 196, 229, 303, 309, 355, 449, 451, 497], "ζ = 3/8*": [93, 98, 122, 159, 208, 271, 306, 315, 361, 437, 441, 496], "ζ = 1/2": [93, 100, 122, 161, 213, 286, 308, 318, 364, 438, 440, 494]}, "(ζ, ζ, 0)": {"ζ = 0": [0, 0, 0, 93, 93, 213, 299, 325, 343, 476, 491, 494], "ζ = 1/6*": [72, 107, 120, 176, 194, 233, 305, 312, 353, 436, 458, 487], "ζ = 1/4": [98, 116, 128, 196, 227, 262, 306, 326, 352, 420, 447, 477], "ζ = 1/3*": [111, 121, 130, 196, 247, 273, 302, 336, 349, 406, 446, 470], "ζ = 1/2": [93, 100, 122, 161, 213, 286, 308, 318, 364, 438, 440, 494]}, "(0, 0, ζ)": {"ζ = 0": [0, 0, 0, 93, 93, 213, 299, 299, 351, 476, 476, 495], "ζ = 1/8*": [8, 8, 16, 93, 93, 212, 299, 299, 352, 476, 476, 495], "ζ = 1/4*": [16, 16, 29, 92, 92, 210, 299, 299, 352, 476, 476, 494], "ζ = 3/8*": [21, 21, 39, 92, 92, 208, 299, 299, 353, 476, 476, 494], "ζ = 1/2": [22, 22, 42, 92, 92, 207, 299, 299, 353, 476, 476, 494]}}, "density_of_states": {"bin_width_cm-1": 25, "percent_of_modes": [0, 1, 2, 8, 12, 3, 3, 5, 6, 2, 3, 2, 15, 3, 7, 0, 2, 10, 5, 8]}, "mean_frequency_cm-1": 272, "mean_frequency_by_element_cm-1": {"Ga": 179, "Si": 346, "P": 293, "S": 272}, "debye_temperature_of_the_mean_frequency_K": 523, "widest_gap_cm-1": 41, "branch_groups": [{"branches": 6, "range_cm-1": [0, 291], "kinetic_energy_percent": {"Ga": 36, "P": 29, "Si": 19, "S": 15}}, {"branches": 3, "range_cm-1": [299, 365], "kinetic_energy_percent": {"S": 68, "Ga": 25}}, {"branches": 3, "range_cm-1": [406, 497], "kinetic_energy_percent": {"Si": 60, "P": 36}}], "zero_point_energy_meV_per_atom": 50.7, "vibrational_free_energy_meV_per_atom": {"50 K": 50, "100 K": 48, "200 K": 36, "298 K": 15, "600 K": -88, "1000 K": -283}, "vibrational_entropy_J_per_K_mol_atoms": {"50 K": 2.0, "100 K": 6.8, "200 K": 16.5, "298 K": 24.3, "600 K": 40.2, "1000 K": 52.6}, "isochoric_heat_capacity_J_per_K_mol_atoms": {"50 K": 4.2, "100 K": 10.1, "200 K": 17.9, "298 K": 21.1, "600 K": 23.9, "1000 K": 24.5}, "isochoric_specific_heat_at_298_K_J_per_g_K": 0.526, "mean_on_site_force_constant_N_per_m": {"Ga": 180, "Si": 233, "P": 191, "S": 157}, "rms_displacement_along_one_axis_at_298_K_Å": {"Ga": 0.1, "Si": 0.094, "P": 0.096, "S": 0.1}, "rms_displacement_along_one_axis_at_0_K_Å": {"Ga": 0.044, "Si": 0.05, "P": 0.05, "S": 0.051}, "rms_displacement_by_axis_at_298_K_Å": {"Ga": {"c": 0.113, "perpendicular to c": 0.093}, "Si": {"c": 0.111, "perpendicular to c": 0.084}, "P": {"c": 0.115, "perpendicular to c": 0.085}, "S": {"c": 0.12, "perpendicular to c": 0.089}}}, "structure": {"cell": {"a": 3.557, "c": 7.755}, "sites": [["Ga", "1a", 0, 0, 0], ["Si", "1a", 0, 0, 0.3084], ["P", "1b", "1/3", "2/3", 0.4357], ["S", "1c", "2/3", "1/3", 0.8618]], "relaxed_in": "r²SCAN+rVV10", "starting_structure": "a calculated one from the Alexandria database"}, "ground_state": {"method": "r²SCAN+rVV10", "program": "dft", "energy_above_hull_meV_per_atom": 86, "magnetic_order": "none"}, "notes_on_the_results": {"notes": ["The zone's boundary is listed only where a wave doubles the cell. The softest mode there has 45% of its kinetic energy on Ga, 20% on S, 18% on P and 16% on Si, and moves the atoms mostly perpendicular to c."]}, "run_times": {"this_property": ["r²SCAN+rVV10 single point, 9 runs (4 atoms, 576 k-points): 18 to 30 s each on 4 vCPUs (Intel Xeon), summing to 4.0 min.", "r²SCAN+rVV10 single point, 48 runs: from 6 s (8 atoms, 288 k-points) to 37 s (16 atoms, 144 k-points) on 16 vCPUs, summing to 15 min.", "r²SCAN DFPT permittivity and Born charges with their ground state (4 atoms, 243 k-points, further k-points of its own for the field's response): 37 s on 4 vCPUs (Intel Xeon).", "phonopy, phonon spectrum and thermal properties from given force constants (4 atoms): 2 s on 4 vCPUs (AMD EPYC).", "phonopy, phonon density of states from given force constants (4 atoms): 2 s on 4 vCPUs (AMD EPYC).", "phonopy, phonon dispersion from given force constants (4 atoms): 2 s on 4 vCPUs (AMD EPYC).", "Together these used 4.3 vCPU-hours."]}}